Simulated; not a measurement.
{"formula": "Ag4(SO4)Te", "space_group": "P2_13", "property": "orbital make-up of the electronic states", "method": {"name": "r²SCAN, with Löwdin's projections of the states", "program": "our DFT code", "known_error": "In our tests on 61 crystals, our DFT code and VASP agreed within 0.05 eV on a centre and 1 point on a share nine times in ten, but another choice of orbitals often changes a share by 10 to 60% of itself, and typically moves a centre by 0.1 eV, or by 0.3 for an early metal's d and 0.7 for a metal's p."}, "notes": ["Our DFT code projects the states on free atoms' orbitals, made orthogonal by Löwdin's method, and our own script averages over energy, so counts and shares are approximate.", "A shell's centre is the mean energy of the middle 80% of its filled states, over all its element's atoms, and its marks are the means around their 10% and 90% points. Its count includes its share of the bonds, so a formally empty shell has one too.", "What a shell has below the lowest energy that is counted, as in the 2s bands of N, O and F, is left out, so its count can be short.", "Energies are from the valence-band top, and states are counted down to −12 eV, or −17 for Te 5s. A shell may have gaps between its marks, so its centre is a mean and needn't be a level. Weight in a distant band can pull a mark far out, and the centre too.", "The shares of the highest filled and the lowest empty state are means over any states that are degenerate with them. Those within 0.3 eV can differ, since a flatter band nearby can outweigh that state.", "These states are calculated without spin–orbit coupling, which would split Te 5p.", "The remaining notes are on the crystal's structure and ground state.", "r²SCAN puts Cu's and Ag's filled d levels too high, so such a compound's gap is typically 0.8 to 1.5 eV too narrow, and can close."], "caution": "Some of these results are doubtful; see the notes after them.", "structure": {"cell": {"a": 8.742}, "sites": [["Ag", "4a", -0.009, -0.009, -0.009], ["Ag", "12b", 0.0256, 0.0979, 0.2921], ["Te", "4a", 0.6789, 0.6789, 0.6789], ["S", "4a", 0.3735, 0.3735, 0.3735], ["O", "4a", 0.2767, 0.2767, 0.2767], ["O", "12b", 0.0397, 0.5129, 0.7797]], "relaxed_in": "r²SCAN", "starting_structure": "a calculated one from the Materials Project"}, "values": {"filled_shells": {"Ag 4d": {"electrons_per_atom": 9.9, "centre_eV": -2.85, "lower_mark_eV": -4.3, "upper_mark_eV": -1.4}, "Te 5s": {"electrons_per_atom": 1.8, "centre_eV": -10.87, "lower_mark_eV": -11.1, "upper_mark_eV": -6.9}, "Te 5p": {"electrons_per_atom": 4.6, "centre_eV": -2.16, "lower_mark_eV": -4.8, "upper_mark_eV": -0.2}, "S 3p": {"electrons_per_atom": 1.2, "centre_eV": -7.13, "lower_mark_eV": -7.5, "upper_mark_eV": -4.0}, "O 2p": {"electrons_per_atom": 4.9, "centre_eV": -3.93, "lower_mark_eV": -7.7, "upper_mark_eV": -1.0}}, "shares_within_0.3_eV_of_the_valence_band_top_percent": {"Te 5p": 40, "Ag 4d": 38, "O 2p": 12, "the rest": 9}, "shares_within_0.3_eV_of_the_conduction_band_bottom_percent": {"Te 5p": 22, "Ag 4d": 14, "Te 5s": 13, "O 2p": 3, "the rest": 49}, "shares_of_the_highest_filled_state_percent": {"Ag 4d": 39, "Te 5p": 35, "O 2p": 13, "the rest": 12}, "shares_of_the_lowest_empty_state_percent": {"Te 5p": 20, "Ag 4d": 14, "Te 5s": 14, "O 2p": 1, "the rest": 50}}, "ground_state": {"method": "r²SCAN", "program": "our DFT code", "energy_above_hull_meV_per_atom": 0, "magnetic_order": "none"}, "notes_on_the_results": {"notes": ["The rest of the states lies in shells that aren't named, such as most elements' outer s, or in no orbital, as between the atoms. At the conduction-band bottom it is so large that the named shells are a poor description. Most metals' empty p shells aren't projected on, so their neighbours' counts and shares take in part of that weight.", "The remaining notes are on the crystal's structure and ground state.", "The crystal's relaxation moved far from the starting structure."]}, "run_times": {"this_property": ["Our DFT code, r²SCAN single point with density of states (40 atoms, 3×3×3 k-mesh, 7×7×7 k-mesh for the density of states): 99 s on 16 vCPUs (AMD EPYC)."]}}